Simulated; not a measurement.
{"formula": "Li2NiCr(PO4)2", "space_group": "P2_1/m", "property": "relaxed structure and formation energy", "method": {"name": "r²SCAN+U (U = 2.4 eV on Ni and 1 eV on Cr)", "program": "dft", "known_error": "On oxides and halides with a U in our tests, it missed measured formation enthalpies by 0.03 eV per atom and volumes by 1% on average. Its competing phases and elements may have used any of our builds. Put on one zero, their energies agreed within 0.13 meV per atom in nine of ten, but about one magnetic run in fifty ended in another state."}, "notes": ["A learned potential took the relaxation's first steps, and DFT finished it. No distortion of lower symmetry was looked for, except any that an order of spins or orbitals brings, so the crystal may be unstable against one.", "The hull is built from a list of measured and predicted phases of these elements, in the same method. Most of those were relaxed by a learned potential and then loosely by DFT, which in a few left the potential's cell as it was.", "The energies of the metals with a U, and of O₂, F₂ and Cl₂, each have a shift that is fitted to measured formation enthalpies.", "A label such as Li1 counts that element's sites, in the structure's order.", "The formation energy is relative to bcc Li, Ni's fitted energy, Cr's fitted energy, black P (measured enthalpies usually start from red P or else from white P, which lies higher) and O₂'s fitted energy.", "Its gap is called direct or indirect in the zone of the magnetic cell, which is twice as large as the crystal's primitive cell and folds its bands.", "In our tests on oxides, the gap in r²SCAN with a U missed measured ones by 0.5 eV on average, and was about as often too wide as too narrow.", "r²SCAN+U can choose the wrong magnetic order, or give one to a crystal that really has none."], "caution": "Some of these results are doubtful; see the notes after them.", "structure": {"cell": {"a": 4.697, "b": 6.074, "c": 10.029, "beta": 91.15}, "sites": [["Li", "2a", 0, 0, 0], ["Li", "2d", 0.5, 0, 0.5], ["Ni", "2e", 0.0211, 0.25, 0.2796], ["Cr", "2e", 0.452, 0.25, 0.7795], ["P", "2e", 0.5827, 0.25, 0.095], ["P", "2e", 0.9127, 0.25, 0.5919], ["O", "2e", 0.2397, 0.25, 0.5984], ["O", "2e", 0.2585, 0.25, 0.1004], ["O", "2e", 0.6912, 0.25, 0.9503], ["O", "2e", 0.7912, 0.25, 0.4476], ["O", "4f", 0.2162, 0.5444, 0.3394], ["O", "4f", 0.2718, 0.551, 0.8347]], "relaxed_in": "r²SCAN+U (U = 2.4 eV on Ni and 1 eV on Cr)", "before_relaxation": {"source": "a calculated one from the Materials Project", "space_group": "P2_1/m", "cell": {"a": 4.758, "b": 6.144, "c": 10.2, "beta": 90.99}, "sites": [["Li", "2a", 0, 0, 0], ["Li", "2d", 0.5, 0, 0.5], ["Ni", "2e", 0.0187, 0.25, 0.2795], ["Cr", "2e", 0.458, 0.25, 0.7795], ["P", "2e", 0.5835, 0.25, 0.0949], ["P", "2e", 0.9166, 0.25, 0.5924], ["O", "2e", 0.2421, 0.25, 0.5986], ["O", "2e", 0.2605, 0.25, 0.1005], ["O", "2e", 0.694, 0.25, 0.9517], ["O", "2e", 0.7957, 0.25, 0.4494], ["O", "4f", 0.2121, 0.5451, 0.3389], ["O", "4f", 0.2719, 0.5516, 0.8351]]}}, "values": {"formation_energy_eV_per_atom": -2.334, "energy_above_hull_meV_per_atom": 56, "band_gap_eV": 1.2, "gap_is_direct": false, "least_direct_gap_eV": 1.42, "density_g_per_cm3": 3.65, "volume_Å3_per_atom": 10.22, "magnetic_order": "antiferromagnetic", "kind_of_order_is_decided_in_this_method": true, "net_moment_μB_per_formula_unit": 0.0, "dimensions_of_bonding": 3, "is_polar": false, "nearest_neighbours_Å": {"P–O": 1.52, "Ni–O": 2.02, "Cr–O": 2.03, "Li–O": 2.09}, "neighbours": {"Li1 and Li2": "6 O at 2.09 to 2.20 Å [LiO₆ octahedron, angles 71 to 109°]", "Ni": "6 O at 2.02 to 2.15 Å [NiO₆ octahedron, angles 69 to 117°]", "Cr": "6 O at 2.03 to 2.34 Å [CrO₆ octahedron, uneven bonds, angles 64 to 122°]", "P1 and P2": "4 O at 1.52 to 1.56 Å", "O1 and O3": "1 P at 1.54 to 1.55 Å, 1 Cr at 2.03 to 2.05 Å and 2 Li at 2.15 to 2.20 Å", "O2 and O4": "1 P at 1.52 to 1.54 Å, 1 Ni at 2.02 to 2.13 Å and 2 Li at 2.12 to 2.18 Å", "O5 and O6": "1 P at 1.55 to 1.56 Å, 1 Li at 2.09 to 2.13 Å, 1 Ni at 2.09 to 2.15 Å and 1 Cr at 2.09 to 2.34 Å"}, "shortest_distances_of_other_pairs_Å": {"Li–Li": 3.04, "Li–Ni": 3.19, "Li–Cr": 3.2, "Ni–Cr": 3.8}, "lowest_mixture_of_other_formulas": [{"formula": "Li3Cr2(PO4)3", "space_group": "R-3", "share_of_atoms": 0.714, "formation_energy_eV_per_atom": -2.554, "structure_is_from": "the Materials Project"}, {"formula": "LiNiPO4", "space_group": "Cmcm", "share_of_atoms": 0.25, "formation_energy_eV_per_atom": -2.263, "structure_is_from": "the Materials Project"}, {"formula": "Ni", "share_of_atoms": 0.036}], "energy_above_that_mixture_meV_per_atom": 56}, "notes_on_the_results": {"notes": ["Through its 6 O, Li1 shares edges with 2 Li, 2 Ni and 2 P, and corners with 4 Cr and 2 P. Through its 6 O, Li2 shares edges with 2 Li, 2 Cr and 2 P, and corners with 4 Ni and 2 P. Through its 6 O, Ni shares edges with 2 Li and 1 P, and corners with 4 Li, 4 Cr and 4 P. Through its 6 O, Cr shares edges with 2 Li and 1 P, and corners with 4 Li, 4 Ni and 4 P. Through its 4 O, P1 shares edges with 2 Li and 1 Ni, and corners with 2 Li, 1 Ni and 3 Cr. Through its 4 O, P2 shares edges with 2 Li and 1 Cr, and corners with 2 Li, 3 Ni and 1 Cr.", "No other structure of this formula was found to lie lower.", "The lowest calculated mixture of competing phases rests on the fitted energy of Ni, with which that metal's compounds are usually off by 0.1 eV for each of its atoms, and seldom by over 0.3. Alloys and other metal-rich compounds of Ni are left out in r²SCAN+U, and one of them might lower the mixture.", "Occupations of the d shells' natural orbitals, out of 1 for each spin, with U = 1 eV on Cr and 2.4 eV on Ni: Ni, majority 1.00 × 5 and minority 1.00 × 3, 0.12 × 2; Cr, majority 0.99 × 2, 0.98, 0.97, 0.19 and minority 0.14, 0.08, 0.05, 0.04, 0.03.", "The electrons with a U may settle in several states, and this is the lowest that a search found in this cell."]}, "run_times": {"relaxation_and_ground_state": ["The learned potential PET-OMat, first guess at the structure, which DFT may not use (28 atoms): 20 s on 4 vCPUs (AMD EPYC).", "r²SCAN+U single point, 37 runs (spin-polarised): from 9 s (56 atoms, 18 k-points, light settings) to 52 s (28 atoms, 140 k-points) on 16 vCPUs, summing to 12 min.", "r²SCAN+U search for the lowest filling of the orbitals (28 atoms, 12 k-points, spin-polarised, light settings): 2.1 min on 4 vCPUs (Intel Xeon).", "r²SCAN+U search for the lowest filling of the orbitals (56 atoms, 9 k-points, spin-polarised, light settings): 29 s on 16 vCPUs (Intel Xeon).", "r²SCAN+U relaxation, 3 runs (spin-polarised): from 16 s (28 atoms, 36 k-points, 6 steps) to 27 s (56 atoms, 16 k-points, 5 steps) on 16 vCPUs, summing to 64 s.", "r²SCAN+U single point with band energies, 2 runs (56 atoms, 70 k-points, spin-polarised): 82 s (bands at 41 k-points) and 2.0 min (bands at 53 k-points) on 16 vCPUs (Intel Xeon).", "Together these used 4.6 vCPU-hours."]}}